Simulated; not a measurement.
{"material": "amorphous SiO₂/largely crystalline HfO₂ with an oxide layer of 50% Dy and 50% Ti", "family": "dipole layers between amorphous silica and largely crystalline hafnia", "design": {"dopant": "Dy", "codopant": "Ti", "share": 50}, "added_cations_1e14_per_cm2": {"Dy": 3.63, "Ti": 3.63}, "method": "Learned potentials made this structure. NEP89 quenched the two films, and PET-MAD relaxed them, and then, with every mass set to 25 u, melted the middle of the stack at 5000 K, held it at 3200 K for 4.5 ps, cooled it to 1400 K in 9 ps and then to 100 K, and relaxed it. r²SCAN in our DFT code at 500 eV (PAW, Γ point, dipole correction) then relaxed it for up to 12 steps, towards 0.12 eV/Å. Atoms tagged 0 stayed where the potentials put them, and those tagged 2 moved as one body. The undoped stacks' and crystalline oxides' values were calculated beforehand in our DFT code, with the same PAW files. A threshold shift is the vacuum step of a blank, which is the same stack with a layer of HfO₂, less this stack's. The learned potential is poor for open 4f shells, so it melted Y in place of Dy, and only the DFT relaxation tells the two apart. There Dy is trivalent, with its 4f electrons held in the core, so their levels are left out of the gap.", "check_against_measurements": "This method missed its check: for six elements, differences between mean shifts were 0.32 V off, where 0.25 was allowed and predicting no change gives 0.44. That supports a large change's direction, and not its size. The other quantities are unchecked. Measured with Dy alone, in other stacks: about −0.25 V from a 1 nm cap, of which an unknown share reached the interface (Van Elshocht et al., Journal of Vacuum Science and Technology B 27, 209, 2009). Measured with Ti alone, in other stacks: about +0.25 V for 1 nm of its oxide (Maeng et al., Applied Physics Letters 96, 082905, 2010).", "limits": "There is no silicon channel, gate metal or fixed charge, and the layer was put at the interface by hand. The potentials have no explicit long-range electrostatics. PET-MAD's energies favour large dipoles more than r²SCAN's do, so it probably exaggerates differences between layers. The slab's free faces can set its gap. The melt's height is fixed by an assumed volume for each oxide, which the added thickness mostly repeats.", "note": "This is one small glass. Its step scatters from glass to glass by 0.6 to 1.2 V, depending on the layer, so only the mean of many is a prediction. A state's shares are as our DFT code divides it among the atoms, and another division would give other shares.", "caution": "Some of these results are doubtful; see the notes after them.", "zero_of_the_shifts": "The blank only adds HfO₂ to HfO₂, which should shift nothing, yet its vacuum step lies 0.26 ± 0.05 V from that of the stack with no layer, for an unknown cause. So the zero of these shifts is unsure by about that much, and those from the blank were mostly more negative than the measured ones. This layer's mean shift is negative from the blank and positive from the stack with no layer, so the calculation doesn't show which way it moves a threshold.", "threshold_shift_of_all_cells_V": {"mean": -0.219, "standard_error": 0.068, "cells": 127, "mean_from_the_stack_with_no_layer": 0.053}, "r2SCAN": {"vacuum_step_hafnia_less_silica_eV": -0.922, "slab_gap_eV": 2.647, "highest_filled_state_shares": {"Si": 0.0, "O": 0.93, "Hf": 0.05, "Dy": 0.01, "Ti": 0.0}, "lowest_empty_state_shares": {"Si": 0.01, "O": 0.21, "Hf": 0.03, "Dy": 0.0, "Ti": 0.75}, "threshold_shift_V": -0.862, "largest_force_left_eV_per_angstrom": 0.082, "dopants": {"Dy": {"effective_coordination_number": 5.03, "oxygen_bond_angstrom": 2.261, "share_of_its_oxygens_on_Si": 0.48, "share_of_its_oxygens_on_Hf": 0.48}, "Ti": {"effective_coordination_number": 4.34, "oxygen_bond_angstrom": 1.879, "share_of_its_oxygens_on_Si": 0.31, "share_of_its_oxygens_on_Hf": 0.56}}, "Si_O_Si_bridges": 43, "oxygens_on_one_Si": 10, "O_O_bonds": 0}, "structure_from_the_learned_potentials": {"cell_angstrom": [10.5, 10.5, 29.0], "elements": "Si Si Si O O Si O Si O O O O O Si O Si O Si O O O Si O O Si O O O O O Si Si Si O Si Si O Si O O O O Si O Si O O O O O Si Si O O O Si Si O O O Si O O Si O O O O O O O O O O Hf O Hf Hf Hf O O Hf O O O O O O Hf Hf O Hf Hf O O Hf Hf O O Hf Hf Hf O O O Hf O Hf O Hf Hf O O O O O Hf O O Hf O O O O O O O O O O Hf O O O O O Hf O O Hf O O O Hf O O Dy Dy O O O O Dy O O Dy O O O Ti O Ti O Ti O Ti", "tags": "0111111110000101010111011111001000110011111001111100000000010000100101112111222211211221122121221212212121112212111211221111212112112221212222211111111111111111111111", "positions_angstrom": [[6.223, 4.49, 6.509], [7.563, 3.256, 9.05], [10.153, 3.604, 12.587], [4.437, 5.824, 12.704], [0.056, 0.368, 13.282], [0.978, 5.724, 10.897], [0.885, 4.965, 9.459], [1.15, 0.941, 12.284], [10.182, 5.123, 11.785], [4.187, 0.811, 5.858], [7.568, 8.087, 5.96], [6.368, 3.982, 8.037], [7.666, 4.291, 5.761], [4.934, 7.308, 12.26], [9.73, 7.758, 7.441], [5.378, 2.371, 11.16], [4.166, 2.169, 8.052], [7.183, 2.875, 13.434], [9.373, 4.705, 7.695], [8.533, 3.29, 12.533], [3.108, 3.794, 13.76], [2.887, 2.316, 14.352], [4.89, 8.663, 6.313], [2.594, 1.257, 13.049], [8.309, 9.364, 11.471], [5.162, 7.371, 10.639], [9.877, 9.255, 11.059], [7.563, 0.146, 10.743], [3.679, 10.112, 8.152], [10.27, 10.38, 7.169], [7.589, 0.33, 9.081], [9.988, 9.17, 8.182], [6.169, 7.696, 6.769], [6.127, 0.39, 8.334], [6.593, 7.18, 9.876], [3.535, 4.551, 12.392], [9.416, 6.224, 5.411], [9.2, 7.764, 5.906], [9.097, 3.596, 9.708], [2.225, 5.121, 11.667], [4.203, 1.673, 15.036], [1.618, 10.276, 11.177], [0.861, 8.965, 10.487], [8.571, 9.499, 8.86], [10.389, 3.931, 8.708], [7.688, 7.985, 10.862], [8.103, 1.762, 8.518], [7.154, 5.708, 10.168], [1.097, 7.356, 10.835], [6.078, 2.0, 12.586], [9.216, 4.729, 6.065], [3.746, 9.859, 6.532], [6.428, 7.874, 8.392], [5.076, 3.48, 5.903], [2.205, 9.547, 5.991], [0.645, 10.102, 5.835], [0.906, 2.618, 6.166], [0.977, 9.071, 8.803], [0.717, 1.18, 5.363], [4.248, 3.491, 11.407], [3.995, 2.358, 6.432], [5.842, 6.102, 6.47], [2.51, 2.918, 6.04], [4.596, 0.791, 8.815], [4.642, 1.104, 10.415], [0.59, 2.769, 7.786], [10.373, 3.712, 5.489], [3.944, 8.463, 12.661], [10.183, 8.895, 5.14], [8.246, 9.319, 13.114], [6.603, 2.935, 10.307], [6.389, 7.378, 13.043], [9.754, 4.598, 22.038], [2.143, 1.104, 17.822], [7.89, 4.751, 18.656], [5.289, 4.555, 16.252], [1.005, 0.462, 22.331], [6.254, 8.371, 23.428], [2.75, 3.124, 23.43], [6.254, 9.845, 22.038], [3.111, 3.565, 18.656], [9.767, 1.743, 19.756], [6.253, 1.872, 21.845], [8.266, 8.481, 19.678], [6.536, 8.767, 17.943], [4.502, 1.828, 23.803], [1.004, 1.833, 23.803], [4.437, 1.053, 20.072], [6.346, 1.75, 19.636], [9.754, 3.126, 23.43], [2.755, 9.848, 22.044], [9.94, 7.288, 19.706], [6.251, 3.123, 23.429], [1.127, 5.834, 20.117], [1.004, 7.081, 23.803], [9.757, 8.375, 23.432], [9.946, 4.957, 15.708], [2.754, 1.875, 21.844], [6.061, 0.855, 17.839], [4.504, 0.461, 22.329], [4.501, 5.709, 22.323], [8.422, 9.565, 17.894], [6.257, 7.121, 21.841], [4.522, 5.888, 20.161], [8.0, 1.828, 23.801], [1.256, 8.281, 16.492], [10.012, 8.34, 17.799], [2.539, 1.876, 19.688], [8.005, 7.078, 23.796], [1.003, 5.714, 22.327], [6.38, 7.545, 19.665], [1.0, 4.275, 23.856], [9.572, 0.888, 17.921], [4.556, 8.473, 19.604], [7.45, 2.175, 14.828], [4.502, 4.269, 23.851], [1.225, 4.731, 18.379], [2.462, 8.642, 18.078], [9.76, 1.877, 21.846], [2.754, 8.373, 23.43], [3.007, 9.025, 15.714], [6.406, 7.109, 15.656], [0.295, 8.213, 14.523], [5.98, 3.449, 18.571], [8.002, 4.27, 23.852], [7.984, 6.0, 20.239], [9.756, 9.847, 22.043], [8.343, 9.291, 15.749], [0.982, 0.684, 20.261], [6.253, 4.595, 22.038], [2.724, 7.452, 19.717], [7.971, 0.584, 20.128], [4.505, 7.076, 23.796], [2.752, 7.124, 21.843], [9.764, 7.127, 21.844], [0.775, 3.12, 19.579], [8.002, 5.71, 22.325], [0.054, 3.94, 14.091], [2.751, 4.597, 22.041], [8.004, 0.459, 22.33], [4.506, 9.518, 23.855], [8.002, 9.519, 23.855], [1.006, 9.523, 23.86], [4.56, 4.982, 18.321], [2.846, 6.054, 18.108], [6.577, 4.402, 13.658], [4.478, 9.52, 17.59], [5.895, 2.378, 16.297], [0.845, 6.204, 16.356], [5.72, 9.693, 15.019], [0.392, 10.271, 15.982], [0.566, 2.445, 11.851], [7.87, 5.779, 12.283], [8.006, 4.503, 16.57], [0.991, 8.343, 20.159], [3.8, 9.983, 14.057], [1.631, 2.079, 15.283], [8.549, 5.899, 14.496], [0.252, 3.438, 16.963], [6.961, 8.544, 14.64], [8.214, 3.07, 19.642], [0.757, 1.477, 16.783], [9.75, 5.558, 18.365], [6.772, 5.388, 15.393], [6.342, 6.08, 18.272], [9.857, 9.642, 14.508]]}, "structure_after_r2SCAN": {"cell_angstrom": [10.5, 10.5, 29.0], "elements": "Si Si Si O O Si O Si O O O O O Si O Si O Si O O O Si O O Si O O O O O Si Si Si O Si Si O Si O O O O Si O Si O O O O O Si Si O O O Si Si O O O Si O O Si O O O O O O O O O O Hf O Hf Hf Hf O O Hf O O O O O O Hf Hf O Hf Hf O O Hf Hf O O Hf Hf Hf O O O Hf O Hf O Hf Hf O O O O O Hf O O Hf O O O O O O O O O O Hf O O O O O Hf O O Hf O O O Hf O O Dy Dy O O O O Dy O O Dy O O O Ti O Ti O Ti O Ti", "tags": "0111111110000101010111011111001000110011111001111100000000010000100101112111222211211221122121221212212121112212111211221111212112112221212222211111111111111111111111", "positions_angstrom": [[6.223, 4.49, 6.509], [7.559, 3.26, 9.045], [10.152, 3.551, 12.475], [4.403, 5.8, 12.723], [0.064, 0.32, 13.209], [0.997, 5.707, 10.874], [0.901, 4.964, 9.425], [1.163, 0.912, 12.228], [10.188, 5.099, 11.726], [4.187, 0.811, 5.858], [7.568, 8.087, 5.96], [6.368, 3.982, 8.037], [7.666, 4.291, 5.761], [4.923, 7.252, 12.209], [9.73, 7.758, 7.441], [5.348, 2.353, 11.121], [4.166, 2.169, 8.052], [7.225, 2.798, 13.276], [9.373, 4.705, 7.695], [8.536, 3.253, 12.358], [3.127, 3.736, 13.731], [2.94, 2.24, 14.279], [4.89, 8.663, 6.313], [2.625, 1.219, 12.958], [8.3, 9.315, 11.415], [5.156, 7.247, 10.59], [9.873, 9.178, 11.033], [7.57, 0.128, 10.728], [3.679, 10.112, 8.152], [10.27, 10.38, 7.169], [7.592, 0.334, 9.074], [9.988, 9.17, 8.182], [6.169, 7.696, 6.769], [6.127, 0.39, 8.334], [6.595, 7.121, 9.84], [3.531, 4.52, 12.377], [9.416, 6.224, 5.411], [9.2, 7.764, 5.906], [9.1, 3.589, 9.697], [2.216, 5.069, 11.648], [4.253, 1.584, 14.952], [1.622, 10.241, 11.136], [0.868, 8.932, 10.474], [8.571, 9.499, 8.86], [10.389, 3.931, 8.708], [7.672, 7.945, 10.808], [8.104, 1.766, 8.502], [7.195, 5.657, 10.098], [1.133, 7.33, 10.807], [6.062, 1.935, 12.513], [9.216, 4.729, 6.065], [3.746, 9.859, 6.532], [6.428, 7.874, 8.392], [5.076, 3.48, 5.903], [2.205, 9.547, 5.991], [0.645, 10.102, 5.835], [0.906, 2.618, 6.166], [0.977, 9.071, 8.803], [0.717, 1.18, 5.363], [4.248, 3.497, 11.36], [3.995, 2.358, 6.432], [5.842, 6.102, 6.47], [2.51, 2.918, 6.04], [4.596, 0.791, 8.815], [4.603, 1.082, 10.405], [0.59, 2.769, 7.786], [10.373, 3.712, 5.489], [3.937, 8.424, 12.569], [10.183, 8.895, 5.14], [8.213, 9.27, 13.045], [6.579, 2.907, 10.271], [6.393, 7.304, 12.955], [9.719, 4.26, 21.783], [2.204, 0.821, 17.616], [7.818, 4.504, 18.438], [5.227, 4.359, 16.032], [0.97, 0.125, 22.076], [6.219, 8.034, 23.173], [2.715, 2.787, 23.175], [6.219, 9.508, 21.784], [3.059, 3.343, 18.391], [9.77, 1.523, 19.522], [6.218, 1.535, 21.59], [8.115, 8.207, 19.49], [6.301, 8.646, 17.857], [4.467, 1.49, 23.548], [0.969, 1.496, 23.548], [4.433, 0.744, 19.594], [6.395, 1.537, 19.392], [9.719, 2.789, 23.175], [2.72, 9.51, 21.789], [9.823, 7.072, 19.433], [6.216, 2.786, 23.175], [1.051, 5.55, 19.85], [0.969, 6.744, 23.549], [9.722, 8.038, 23.177], [9.838, 4.829, 15.615], [2.719, 1.538, 21.59], [6.588, 0.689, 17.586], [4.468, 0.124, 22.075], [4.466, 5.372, 22.068], [8.169, 9.492, 17.836], [6.222, 6.784, 21.586], [4.522, 5.593, 19.909], [7.965, 1.491, 23.546], [1.127, 8.142, 16.358], [9.898, 8.237, 17.648], [2.505, 1.657, 19.44], [7.97, 6.741, 23.542], [0.968, 5.377, 22.072], [6.24, 7.276, 19.451], [0.965, 3.938, 23.602], [9.603, 0.737, 17.702], [4.402, 8.213, 19.514], [7.589, 2.039, 14.609], [4.467, 3.932, 23.596], [1.207, 4.517, 18.113], [2.311, 8.412, 17.968], [9.725, 1.54, 21.591], [2.72, 8.036, 23.175], [2.933, 8.916, 15.663], [6.303, 7.017, 15.541], [0.165, 8.104, 14.384], [5.919, 3.202, 18.338], [7.967, 3.933, 23.597], [7.938, 5.721, 20.002], [9.721, 9.51, 21.788], [8.28, 9.218, 15.661], [0.966, 0.437, 20.008], [6.218, 4.257, 21.783], [2.612, 7.162, 19.521], [7.993, 0.282, 19.85], [4.47, 6.739, 23.542], [2.718, 6.787, 21.588], [9.729, 6.79, 21.589], [0.761, 2.872, 19.313], [7.968, 5.372, 22.07], [0.006, 3.854, 13.991], [2.716, 4.26, 21.786], [7.968, 0.122, 22.075], [4.471, 9.18, 23.6], [7.967, 9.182, 23.601], [0.971, 9.186, 23.605], [4.506, 4.748, 18.028], [2.819, 5.835, 17.86], [6.589, 4.312, 13.518], [4.191, 9.466, 17.668], [6.064, 2.212, 16.091], [0.783, 6.059, 16.217], [5.696, 9.643, 14.848], [0.396, 10.141, 15.822], [0.577, 2.4, 11.748], [7.901, 5.729, 12.219], [7.876, 4.24, 16.355], [0.891, 8.042, 20.011], [3.735, 9.89, 14.026], [1.675, 1.957, 15.183], [8.482, 5.849, 14.439], [0.196, 3.256, 16.755], [6.922, 8.466, 14.56], [8.161, 2.822, 19.45], [0.753, 1.296, 16.63], [9.65, 5.329, 18.056], [6.675, 5.304, 15.255], [6.302, 5.857, 18.015], [9.784, 9.571, 14.392]]}, "notes_on_the_results": {"known_limit": "Where our DFT code holds a lanthanide's 4f shell in the core, it uses pslibrary's PAW files with an added f projector. That projector was set by agreement with VASP, so a repeat in VASP isn't wholly independent. "}, "run_times": ["melt and quench of 2 cells with the learned potential PET-MAD, 64 runs (166 atoms): 2,446 to 5,198 s each on 4 vCPUs (AMD EPYC, Intel Xeon).", "r²SCAN relaxation in our DFT code, 127 runs (166 atoms): 114 to 1,018 s each on 16 vCPUs (AMD EPYC, Intel Xeon).", "HSE06 single point in our DFT code, 4 runs (166 atoms): 541 to 1,932 s each on 16 vCPUs (AMD EPYC, Intel Xeon)."]}